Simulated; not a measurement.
{"formula": "CrPO4", "space_group": "Pnma", "property": "altermagnetism and spin splitting", "method": {"name": "r²SCAN+U (U = 1 eV on Cr)", "program": "dft", "known_error": "Its classing of a given order agreed with a second analysis for all 137 antiferromagnets in our tests, and r²SCAN overstated the largest splitting by 40% in the one metal that we set against photoemission (Yang et al., arXiv:2405.12575)."}, "notes": ["The remaining notes are on the crystal's structure and ground state.", "In our tests on oxides, the gap in r²SCAN with a U missed measured ones by 0.5 eV on average, and was about as often too wide as too narrow.", "r²SCAN+U can choose the wrong magnetic order, or give one to a crystal that really has none."], "values": {"is_altermagnet": true, "largest_spin_moment_within_a_sphere_μB": 2.4, "wave_type": "d", "mean_splitting_in_the_top_1_eV_of_filled_states_eV": 0.016, "mean_splitting_in_the_bottom_1_eV_of_empty_states_eV": 0.039, "largest_splitting_in_those_filled_states_eV": 0.141, "is_clearly_below_other_sorts_of_order": true, "best_other_order_less_best_altermagnet_meV_per_magnetic_atom": 0.5}, "measured": ["Measured on CrPO4 (β, CrVO4 type, Cmcm): ordered moment 2.5 μB (for Cr, neutron diffraction).", "Measured on CrPO4 (Cmcm): ordered moment 2.55 μB (for Cr, 5 K, powder neutron diffraction)."], "structure": {"cell": {"a": 8.623, "b": 6.275, "c": 4.674}, "sites": [["Cr", "4a", 0, 0, 0], ["P", "4c", 0.1767, 0.25, 0.4776], ["O", "4c", 0.1183, 0.25, 0.7962], ["O", "4c", 0.3587, 0.25, 0.4419], ["O", "8d", 0.1228, 0.0468, 0.3364]], "relaxed_in": "r²SCAN+U (U = 1 eV on Cr)", "starting_structure": "a calculated one from the Alexandria database"}, "ground_state": {"method": "r²SCAN+U", "program": "dft", "energy_above_hull_meV_per_atom": 13, "magnetic_order": "antiferromagnetic"}, "notes_on_the_results": {"notes": ["In the calculated order, spins are opposed in all of the Cr–Cr pairs at 3.14 Å. The real crystal's pattern can be another.", "It is an altermagnet, of d-wave type. No translation or inversion takes one spin's atoms to the other's, but a twofold screw rotation does. So the two spins' bands are split, with a sign that changes across two surfaces through Γ. Of the orders that were searched, the best that isn't an altermagnet lies 0.5 meV per Cr higher. That compares the best order of each sort on the structure and k-points of the search's rougher runs, and so leaves out what each gains by relaxing. An order that alternates from cell to cell is no altermagnet. For each of the 7 distinct ways to double the cell, the one that is most like this order was also run, with no atom moved from this order's own relaxed structure. The lowest of those, which alternates across the (100) planes, lies 0.5 meV per Cr higher. The energy that is given for the best other order counts the lowest of the doubled cells too.", "The splittings leave out spin–orbit coupling, and are between each band and the same band of the other spin at its k-point. A mean splitting is over a mesh of 251 k-points that is skewed to keep off the planes where symmetry allows no splitting. The largest splitting found in the top 1 eV of the filled states is 0.14 eV, between −0.45 and −0.31 eV from the valence top, at a point near k = (0.08, 0.26, 0.09). Bands are paired in order of energy, which understates a splitting where they cross. Here k is in the reciprocal axes of the conventional cell.", "The remaining notes are on the crystal's structure and ground state.", "The crystal lies 13 meV per atom above another structure of this formula, a measured one (COD 1544344) in space group Imma."]}, "run_times": {"this_property": ["r²SCAN+U single point with band energies (24 atoms, 144 k-points, bands at 125 k-points, spin-polarised): 31 s on 16 vCPUs (AMD EPYC).", "r²SCAN+U single point, 8 runs (spin-polarised): from 15 s to 38 s (both of those: 48 atoms, 48 k-points) on 16 vCPUs (AMD EPYC), summing to 3.1 min.", "Together these used 58 vCPU-minutes."]}}